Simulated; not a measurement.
{"material": "amorphous Lu₀.₇Y₀.₃O₁.₂₉N₀.₁₄ on GaN", "family": "amorphous insulators on GaN and silicon carbide", "design": {"channel": "GaN", "host": "Lu", "guest": "Y", "share": 0.3, "nitrogen": 0.1}, "what": "one periodic stack of amorphous Lu₀.₇Y₀.₃O₁.₂₉N₀.₁₄ and GaN(0001), with two interfaces", "formula": "Ga120Lu30Y13H18N127O63", "method": "Quenched from the melt with the learned potential PET-MAD, and partly relaxed in r²SCAN with the channel's inner planes held. The barriers use this stack's line-up, HSE06 edges for the channel, and dielectric-dependent PBE0 edges for the vibrating glass. The channel is two mirrored halves, whose backs are capped with hydrogen and face each other across a gap.", "check_against_measurements": {"summary": "Barriers for holes were compared with 18 photoemission values from three groups, mostly of simple oxides on GaN. A change of insulator within one group's values was 0.63 eV off, against 1.03 eV for predicting no change, but among the metal oxides alone it was hardly better than predicting no change. Barriers for electrons failed the same check (1.6 eV off, no better than no change), and oxynitrides, the interface's own dipole and the other properties are unchecked.", "properties": {"barrier for holes": {"bar": "missed, with an error in a change of 0.63 eV, where 0.5 was allowed and predicting no change gives 1.03", "least_change_taken_as_resolved": "0.65 eV"}}, "failed": {"barrier for electrons": "an error in a change of 1.63 eV, against a bar of 0.50 and 1.60 for predicting no change"}}, "known_limit": "Against 12 measured cases on GaN and SiC, ten of this method's conduction edges were within about 0.8 eV, as often high as low. MgO's was about 3 eV too low, and that of an oxide of Al and Ti 1.5 eV too high. So a change in the barrier for electrons between insulators was no better than predicting none.", "caveats": ["By our own rule, a cell is partly crystallised if its cations' strongest Bragg peak is over half a perfect crystal's. Glassy ones have 0.15 to 0.4 of it, and some lie between.", "The hybrid's gaps of these glasses can miss those of real films by about 2 eV either way. Silica's is 9.9 eV against a measured 8.9 (Afanas'ev and Stesmans, 2000), and MgO's barriers on GaN are 2.3 eV for holes and 0.1 for electrons, against a measured 1.2 and 2.8 (Supardan and colleagues, 2019)."], "quench_ps": 13.8, "partly_crystallised": false, "strongest_bragg_peak_of_the_cations": 0.284, "barriers_ev": {"electrons": 0.758, "holes": 0.397}, "r2scan_gap_at_one_k_point_ev": 1.132, "largest_force_left_ev_angstrom": 0.21, "structure_from_learned_potential": {"lattice_angstrom": [[9.567, 5.524, 0.0], [-9.567, 5.524, 0.0], [0.0, 0.0, 45.707]], "sites_fractional": [["Ga", 0.0018, 0.5003, 0.611], ["Ga", 0.1693, 0.8316, 0.6134], ["Ga", 0.0003, 0.9994, 0.6136], ["Ga", 0.1721, 0.3341, 0.6116], ["Ga", 0.338, 0.668, 0.6136], ["Ga", 0.3331, 0.1642, 0.6162], ["Ga", 0.5005, 0.4986, 0.614], ["Ga", 0.6658, 0.8327, 0.6138], ["Ga", 0.4982, 0.9981, 0.6169], ["Ga", 0.6677, 0.3307, 0.614], ["Ga", 0.8354, 0.668, 0.6142], ["Ga", 0.8327, 0.1682, 0.6153], ["N", 0.171, 0.6676, 0.5991], ["N", 0.3333, 1.0, 0.6002], ["N", 0.1677, 0.1631, 0.5998], ["N", 0.3374, 0.5017, 0.5992], ["N", 0.5015, 0.8347, 0.5997], ["N", 0.4993, 0.3301, 0.601], ["N", 0.6672, 0.6657, 0.6001], ["N", 0.8348, 0.0018, 0.6008], ["N", 0.6671, 0.1652, 0.6005], ["N", 0.8318, 0.4998, 0.5997], ["N", 0.0014, 0.8335, 0.6004], ["N", 0.0015, 0.331, 0.5995], ["Ga", 0.168, 0.6674, 0.5566], ["Ga", 0.334, 0.0005, 0.5577], ["Ga", 0.1673, 0.1655, 0.5571], ["Ga", 0.3344, 0.5009, 0.5567], ["Ga", 0.5002, 0.8342, 0.5573], ["Ga", 0.4995, 0.3324, 0.5577], ["Ga", 0.6666, 0.6666, 0.5573], ["Ga", 0.8335, 0.0006, 0.5575], ["Ga", 0.6664, 0.1659, 0.5577], ["Ga", 0.8323, 0.4999, 0.5569], ["Ga", 0.0003, 0.8333, 0.5572], ["Ga", 0.9996, 0.3321, 0.5568], ["N", 0.0, 0.5, 0.543], ["N", 0.1667, 0.8333, 0.543], ["N", 0.0, 0.0, 0.543], ["N", 0.1667, 0.3333, 0.543], ["N", 0.3333, 0.6667, 0.543], ["N", 0.3333, 0.1667, 0.543], ["N", 0.5, 0.5, 0.543], ["N", 0.6667, 0.8333, 0.543], ["N", 0.5, 0.0, 0.543], ["N", 0.6667, 0.3333, 0.543], ["N", 0.8333, 0.6667, 0.543], ["N", 0.8333, 0.1667, 0.543], ["Ga", 0.0, 0.5, 0.5002], ["Ga", 0.1667, 0.8333, 0.5002], ["Ga", 0.0, 0.0, 0.5002], ["Ga", 0.1667, 0.3333, 0.5002], ["Ga", 0.3333, 0.6667, 0.5002], ["Ga", 0.3333, 0.1667, 0.5002], ["Ga", 0.5, 0.5, 0.5002], ["Ga", 0.6667, 0.8333, 0.5002], ["Ga", 0.5, 0.0, 0.5002], ["Ga", 0.6667, 0.3333, 0.5002], ["Ga", 0.8333, 0.6667, 0.5002], ["Ga", 0.8333, 0.1667, 0.5002], ["N", 0.1667, 0.6667, 0.4862], ["N", 0.3333, 1.0, 0.4862], ["N", 0.1667, 0.1667, 0.4862], ["N", 0.3333, 0.5, 0.4862], ["N", 0.5, 0.8333, 0.4862], ["N", 0.5, 0.3333, 0.4862], ["N", 0.6667, 0.6667, 0.4862], ["N", 0.8333, 1.0, 0.4862], ["N", 0.6667, 0.1667, 0.4862], ["N", 0.8333, 0.5, 0.4862], ["N", 0.0, 0.8333, 0.4862], ["N", 1.0, 0.3333, 0.4862], ["Ga", 0.1667, 0.6667, 0.4434], ["Ga", 0.3333, 1.0, 0.4434], ["Ga", 0.1667, 0.1667, 0.4434], ["Ga", 0.3333, 0.5, 0.4434], ["Ga", 0.5, 0.8333, 0.4434], ["Ga", 0.5, 0.3333, 0.4434], ["Ga", 0.6667, 0.6667, 0.4434], ["Ga", 0.8333, 1.0, 0.4434], ["Ga", 0.6667, 0.1667, 0.4434], ["Ga", 0.8333, 0.5, 0.4434], ["Ga", 0.0, 0.8333, 0.4434], ["Ga", 1.0, 0.3333, 0.4434], ["N", 0.0, 0.5, 0.4294], ["N", 0.1667, 0.8333, 0.4294], ["N", 0.0, 0.0, 0.4294], ["N", 0.1667, 0.3333, 0.4294], ["N", 0.3333, 0.6667, 0.4294], ["N", 0.3333, 0.1667, 0.4294], ["N", 0.5, 0.5, 0.4294], ["N", 0.6667, 0.8333, 0.4294], ["N", 0.5, 0.0, 0.4294], ["N", 0.6667, 0.3333, 0.4294], ["N", 0.8333, 0.6667, 0.4294], ["N", 0.8333, 0.1667, 0.4294], ["Ga", 0.0, 0.5, 0.3866], ["Ga", 0.1667, 0.8333, 0.3866], ["Ga", 0.0, 0.0, 0.3866], ["Ga", 0.1667, 0.3333, 0.3866], ["Ga", 0.3333, 0.6667, 0.3866], ["Ga", 0.3333, 0.1667, 0.3866], ["Ga", 0.5, 0.5, 0.3866], ["Ga", 0.6667, 0.8333, 0.3866], ["Ga", 0.5, 0.0, 0.3866], ["Ga", 0.6667, 0.3333, 0.3866], ["Ga", 0.8333, 0.6667, 0.3866], ["Ga", 0.8333, 0.1667, 0.3866], ["N", 0.1667, 0.6667, 0.3726], ["N", 0.3333, 1.0, 0.3726], ["N", 0.1667, 0.1667, 0.3726], ["N", 0.3333, 0.5, 0.3726], ["N", 0.5, 0.8333, 0.3726], ["N", 0.5, 0.3333, 0.3726], ["N", 0.6667, 0.6667, 0.3726], ["N", 0.8333, 1.0, 0.3726], ["N", 0.6667, 0.1667, 0.3726], ["N", 0.8333, 0.5, 0.3726], ["N", 0.0, 0.8333, 0.3726], ["N", 1.0, 0.3333, 0.3726], ["H", 0.3333, 1.0, 0.3502], ["H", 0.1667, 0.1667, 0.3502], ["H", 0.3333, 0.5, 0.3502], ["H", 0.5, 0.8333, 0.3502], ["H", 0.6667, 0.6667, 0.3502], ["H", 0.6667, 0.1667, 0.3502], ["H", 0.8333, 0.5, 0.3502], ["H", 0.0, 0.8333, 0.3502], ["H", 1.0, 0.3333, 0.3502], ["Ga", 0.9985, 0.5004, 0.9997], ["Ga", 0.1675, 0.8336, 0.0101], ["Ga", 0.014, 0.0055, 0.9986], ["Ga", 0.1688, 0.3396, 0.0012], ["Ga", 0.3361, 0.6881, 0.0009], ["Ga", 0.3388, 0.1714, 0.9979], ["Ga", 0.4995, 0.5171, 0.9992], ["Ga", 0.6768, 0.8435, 0.9995], ["Ga", 0.4847, 0.9803, 0.998], ["Ga", 0.665, 0.3341, 0.9992], ["Ga", 0.838, 0.6676, 0.0049], ["Ga", 0.8373, 0.1708, 0.9962], ["N", 0.1619, 0.6637, 0.016], ["N", 0.3348, 0.0043, 0.0153], ["N", 0.174, 0.1735, 0.0137], ["N", 0.3317, 0.5129, 0.0141], ["N", 0.5122, 0.8369, 0.0162], ["N", 0.5017, 0.3447, 0.0125], ["N", 0.671, 0.674, 0.0138], ["N", 0.845, 0.0081, 0.0121], ["N", 0.6595, 0.1588, 0.0103], ["N", 0.8324, 0.4958, 0.0152], ["N", 0.003, 0.8386, 0.0172], ["N", 0.9983, 0.3347, 0.0137], ["Ga", 0.1659, 0.6635, 0.0586], ["Ga", 0.3365, 0.0035, 0.058], ["Ga", 0.1678, 0.1671, 0.0564], ["Ga", 0.3333, 0.5015, 0.0567], ["Ga", 0.5021, 0.834, 0.0577], ["Ga", 0.5004, 0.3352, 0.0558], ["Ga", 0.6657, 0.6676, 0.0569], ["Ga", 0.8352, 0.0017, 0.0557], ["Ga", 0.666, 0.1649, 0.055], ["Ga", 0.8332, 0.4982, 0.0574], ["Ga", 0.9991, 0.8348, 0.0591], ["Ga", 0.9992, 0.3327, 0.0564], ["N", 0.0, 0.5, 0.0708], ["N", 0.1667, 0.8333, 0.0708], ["N", 0.0, 0.0, 0.0708], ["N", 0.1667, 0.3333, 0.0708], ["N", 0.3333, 0.6667, 0.0708], ["N", 0.3333, 0.1667, 0.0708], ["N", 0.5, 0.5, 0.0708], ["N", 0.6667, 0.8333, 0.0708], ["N", 0.5, 0.0, 0.0708], ["N", 0.6667, 0.3333, 0.0708], ["N", 0.8333, 0.6667, 0.0708], ["N", 0.8333, 0.1667, 0.0708], ["Ga", 0.0, 0.5, 0.1136], ["Ga", 0.1667, 0.8333, 0.1136], ["Ga", 0.0, 0.0, 0.1136], ["Ga", 0.1667, 0.3333, 0.1136], ["Ga", 0.3333, 0.6667, 0.1136], ["Ga", 0.3333, 0.1667, 0.1136], ["Ga", 0.5, 0.5, 0.1136], ["Ga", 0.6667, 0.8333, 0.1136], ["Ga", 0.5, 0.0, 0.1136], ["Ga", 0.6667, 0.3333, 0.1136], ["Ga", 0.8333, 0.6667, 0.1136], ["Ga", 0.8333, 0.1667, 0.1136], ["N", 0.1667, 0.6667, 0.1277], ["N", 0.3333, 1.0, 0.1277], ["N", 0.1667, 0.1667, 0.1277], ["N", 0.3333, 0.5, 0.1277], ["N", 0.5, 0.8333, 0.1277], ["N", 0.5, 0.3333, 0.1277], ["N", 0.6667, 0.6667, 0.1277], ["N", 0.8333, 1.0, 0.1277], ["N", 0.6667, 0.1667, 0.1277], ["N", 0.8333, 0.5, 0.1277], ["N", 0.0, 0.8333, 0.1277], ["N", 1.0, 0.3333, 0.1277], ["Ga", 0.1667, 0.6667, 0.1705], ["Ga", 0.3333, 1.0, 0.1705], ["Ga", 0.1667, 0.1667, 0.1705], ["Ga", 0.3333, 0.5, 0.1705], ["Ga", 0.5, 0.8333, 0.1705], ["Ga", 0.5, 0.3333, 0.1705], ["Ga", 0.6667, 0.6667, 0.1705], ["Ga", 0.8333, 1.0, 0.1705], ["Ga", 0.6667, 0.1667, 0.1705], ["Ga", 0.8333, 0.5, 0.1705], ["Ga", 0.0, 0.8333, 0.1705], ["Ga", 1.0, 0.3333, 0.1705], ["N", 0.0, 0.5, 0.1845], ["N", 0.1667, 0.8333, 0.1845], ["N", 0.0, 0.0, 0.1845], ["N", 0.1667, 0.3333, 0.1845], ["N", 0.3333, 0.6667, 0.1845], ["N", 0.3333, 0.1667, 0.1845], ["N", 0.5, 0.5, 0.1845], ["N", 0.6667, 0.8333, 0.1845], ["N", 0.5, 0.0, 0.1845], ["N", 0.6667, 0.3333, 0.1845], ["N", 0.8333, 0.6667, 0.1845], ["N", 0.8333, 0.1667, 0.1845], ["Ga", 0.0, 0.5, 0.2273], ["Ga", 0.1667, 0.8333, 0.2273], ["Ga", 0.0, 0.0, 0.2273], ["Ga", 0.1667, 0.3333, 0.2273], ["Ga", 0.3333, 0.6667, 0.2273], ["Ga", 0.3333, 0.1667, 0.2273], ["Ga", 0.5, 0.5, 0.2273], ["Ga", 0.6667, 0.8333, 0.2273], ["Ga", 0.5, 0.0, 0.2273], ["Ga", 0.6667, 0.3333, 0.2273], ["Ga", 0.8333, 0.6667, 0.2273], ["Ga", 0.8333, 0.1667, 0.2273], ["N", 0.1667, 0.6667, 0.2413], ["N", 0.3333, 1.0, 0.2413], ["N", 0.1667, 0.1667, 0.2413], ["N", 0.3333, 0.5, 0.2413], ["N", 0.5, 0.8333, 0.2413], ["N", 0.5, 0.3333, 0.2413], ["N", 0.6667, 0.6667, 0.2413], ["N", 0.8333, 1.0, 0.2413], ["N", 0.6667, 0.1667, 0.2413], ["N", 0.8333, 0.5, 0.2413], ["N", 0.0, 0.8333, 0.2413], ["N", 1.0, 0.3333, 0.2413], ["H", 0.3333, 1.0, 0.2636], ["H", 0.1667, 0.1667, 0.2636], ["H", 0.3333, 0.5, 0.2636], ["H", 0.5, 0.8333, 0.2636], ["H", 0.6667, 0.6667, 0.2636], ["H", 0.6667, 0.1667, 0.2636], ["H", 0.8333, 0.5, 0.2636], ["H", 0.0, 0.8333, 0.2636], ["H", 1.0, 0.3333, 0.2636], ["O", 0.8132, 0.4173, 0.8116], ["O", 0.0456, 0.0639, 0.8448], ["Lu", 0.3208, 0.3651, 0.7961], ["Lu", 0.1621, 0.9742, 0.6781], ["O", 0.1444, 0.1796, 0.7843], ["Lu", 0.4099, 0.3464, 0.8659], ["Y", 0.5387, 0.1973, 0.9274], ["O", 0.6712, 0.8367, 0.6539], ["O", 0.2163, 0.4807, 0.7801], ["O", 0.1467, 0.5891, 0.8425], ["N", 0.0622, 0.6476, 0.7845], ["Lu", 0.0248, 0.1982, 0.6748], ["O", 0.0082, 0.5111, 0.9589], ["O", 0.8518, 0.1909, 0.6567], ["O", 0.4081, 0.826, 0.7765], ["O", 0.6864, 0.3515, 0.959], ["O", 0.5506, 0.6466, 0.7687], ["O", 0.6685, 0.6462, 0.7095], ["O", 0.4749, 0.5566, 0.9598], ["Lu", 0.2444, 0.7774, 0.8113], ["O", 0.9404, 0.2638, 0.8361], ["O", 0.2271, 0.6041, 0.9043], ["O", 0.5667, 0.8487, 0.8979], ["O", 0.3695, 0.9954, 0.9063], ["O", 0.7291, 0.9084, 0.7155], ["Lu", 0.0267, 0.4441, 0.8057], ["O", 0.3389, 0.2143, 0.8287], ["Lu", 0.0852, 0.6561, 0.8806], ["Lu", 0.7135, 0.5383, 0.8757], ["Lu", 0.5868, 0.9508, 0.806], ["O", 0.8772, 0.483, 0.8895], ["O", 0.5135, 0.3531, 0.9065], ["O", 0.5307, 0.578, 0.8664], ["Lu", 0.3726, 0.6435, 0.7532], ["Y", 0.1091, 0.0451, 0.7446], ["O", 0.628, 0.361, 0.7153], ["O", 0.2656, 0.4046, 0.8394], ["Y", 0.3341, 0.491, 0.6811], ["Lu", 0.7754, 0.2848, 0.8577], ["Lu", 0.5537, 0.4791, 0.7418], ["O", 0.7414, 0.9563, 0.8345], ["O", 0.7458, 0.6354, 0.9158], ["Y", 0.3384, 0.5995, 0.8629], ["Lu", 0.9877, 0.7018, 0.7431], ["O", 0.6733, 0.3344, 0.656], ["Lu", 0.8509, 0.8231, 0.9391], ["Lu", 0.4167, 0.9991, 0.7515], ["O", 0.1042, 0.4112, 0.6947], ["N", 0.9798, 0.8868, 0.7806], ["Lu", 0.8799, 0.6516, 0.8051], ["Y", 0.2221, 0.9281, 0.9422], ["Lu", 0.0076, 0.8899, 0.8724], ["Y", 0.5003, 0.1591, 0.6838], ["Y", 0.3558, 0.3478, 0.9382], ["Y", 0.7571, 0.3668, 0.7589], ["Lu", 0.8181, 0.8333, 0.6818], ["Lu", 0.7562, 0.79, 0.7527], ["Lu", 0.491, 0.9689, 0.8744], ["O", 0.744, 0.9597, 0.776], ["Lu", 0.0603, 0.3864, 0.9326], ["N", 0.3592, 0.1565, 0.9574], ["Lu", 0.5226, 0.2206, 0.8115], ["O", 0.1595, 0.819, 0.6545], ["O", 0.9475, 0.2483, 0.8978], ["O", 0.0536, 0.7967, 0.9099], ["Y", 0.864, 0.3713, 0.6821], ["O", 0.0043, 0.5084, 0.6504], ["O", 0.6861, 0.8624, 0.9573], ["O", 0.5928, 0.1014, 0.8375], ["O", 0.991, 0.8667, 0.7141], ["O", 0.1525, 0.8527, 0.8458], ["O", 0.325, 0.1495, 0.6576], ["Lu", 0.7527, 0.0827, 0.739], ["O", 0.6653, 0.1441, 0.8964], ["O", 0.5599, 0.035, 0.7175], ["O", 0.8536, 0.2942, 0.7264], ["O", 0.4995, 0.489, 0.6552], ["O", 0.8778, 0.6843, 0.9665], ["O", 0.8313, 0.6782, 0.655], ["O", 0.0137, 0.1453, 0.7215], ["O", 0.4943, 0.3418, 0.7786], ["O", 0.8657, 0.1913, 0.956], ["O", 0.1792, 0.346, 0.961], ["O", 0.4284, 0.8048, 0.8403], ["Y", 0.4648, 0.7352, 0.9383], ["O", 0.1999, 0.3264, 0.6513], ["Lu", 0.0806, 0.2491, 0.8649], ["Lu", 0.6713, 0.5102, 0.6766], ["N", 0.4925, 0.9995, 0.6572], ["O", 0.8634, 0.9367, 0.8982], ["O", 0.0439, 0.9725, 0.9603], ["O", 0.2889, 0.0411, 0.7204], ["N", 0.8391, 0.7221, 0.8505], ["Lu", 0.8407, 0.5282, 0.9375], ["Lu", 0.6961, 0.8045, 0.8651], ["Lu", 0.1619, 0.0173, 0.8127], ["O", 0.3438, 0.6622, 0.6545], ["O", 0.3393, 0.4379, 0.7304], ["O", 0.3435, 0.7038, 0.7115], ["O", 0.6105, 0.1379, 0.7746], ["N", 0.7815, 0.5903, 0.7619], ["N", 0.3649, 0.8303, 0.9676], ["Lu", 0.9181, 0.0872, 0.8047], ["O", 0.9254, 0.256, 0.777], ["Y", 0.1602, 0.6515, 0.6793], ["O", 0.9782, 0.5748, 0.7095], ["Lu", 0.7855, 0.067, 0.9182], ["Y", 0.5298, 0.8627, 0.6831], ["Y", 0.0822, 0.3499, 0.7403], ["O", 0.2488, 0.3332, 0.8971], ["O", 0.002, 0.003, 0.6571], ["O", 0.3318, 0.0041, 0.795], ["O", 0.6048, 0.3447, 0.852]]}, "structure_after_r2scan": {"lattice_angstrom": [[9.567, 5.524, 0.0], [-9.567, 5.524, 0.0], [0.0, 0.0, 45.707]], "sites_fractional": [["Ga", 0.0017, 0.5013, 0.6118], ["Ga", 0.1696, 0.832, 0.6141], ["Ga", 0.9998, 0.9999, 0.6132], ["Ga", 0.1709, 0.3341, 0.6106], ["Ga", 0.3375, 0.6693, 0.6151], ["Ga", 0.3324, 0.1645, 0.6154], ["Ga", 0.5013, 0.4987, 0.6128], ["Ga", 0.6657, 0.8336, 0.6139], ["Ga", 0.4992, 0.0005, 0.6163], ["Ga", 0.6675, 0.3313, 0.6137], ["Ga", 0.836, 0.6694, 0.6141], ["Ga", 0.8331, 0.1683, 0.6145], ["N", 0.1715, 0.6679, 0.5997], ["N", 0.3326, 0.9997, 0.6], ["N", 0.1673, 0.1635, 0.5992], ["N", 0.3374, 0.5041, 0.5994], ["N", 0.5002, 0.834, 0.6], ["N", 0.4993, 0.33, 0.6002], ["N", 0.6679, 0.6672, 0.5998], ["N", 0.8343, 0.0016, 0.6003], ["N", 0.6681, 0.1667, 0.5999], ["N", 0.8325, 0.5011, 0.5997], ["N", 0.0025, 0.8344, 0.6002], ["N", 0.0016, 0.3331, 0.5992], ["Ga", 0.1683, 0.6676, 0.5572], ["Ga", 0.3337, 0.0002, 0.5577], ["Ga", 0.1672, 0.1654, 0.5569], ["Ga", 0.3345, 0.5018, 0.5569], ["Ga", 0.4997, 0.8338, 0.5577], ["Ga", 0.4996, 0.3321, 0.5574], ["Ga", 0.667, 0.6671, 0.5573], ["Ga", 0.8333, 0.0005, 0.5574], ["Ga", 0.6665, 0.1661, 0.5575], ["Ga", 0.8326, 0.5001, 0.5571], ["Ga", 0.0006, 0.8334, 0.5573], ["Ga", 0.9995, 0.3327, 0.5568], ["N", 0.0, 0.5, 0.543], ["N", 0.1667, 0.8333, 0.543], ["N", 0.0, 0.0, 0.543], ["N", 0.1667, 0.3333, 0.543], ["N", 0.3333, 0.6667, 0.543], ["N", 0.3333, 0.1667, 0.543], ["N", 0.5, 0.5, 0.543], ["N", 0.6667, 0.8333, 0.543], ["N", 0.5, 0.0, 0.543], ["N", 0.6667, 0.3333, 0.543], ["N", 0.8333, 0.6667, 0.543], ["N", 0.8333, 0.1667, 0.543], ["Ga", 0.0, 0.5, 0.5002], ["Ga", 0.1667, 0.8333, 0.5002], ["Ga", 0.0, 0.0, 0.5002], ["Ga", 0.1667, 0.3333, 0.5002], ["Ga", 0.3333, 0.6667, 0.5002], ["Ga", 0.3333, 0.1667, 0.5002], ["Ga", 0.5, 0.5, 0.5002], ["Ga", 0.6667, 0.8333, 0.5002], ["Ga", 0.5, 0.0, 0.5002], ["Ga", 0.6667, 0.3333, 0.5002], ["Ga", 0.8333, 0.6667, 0.5002], ["Ga", 0.8333, 0.1667, 0.5002], ["N", 0.1667, 0.6667, 0.4862], ["N", 0.3333, 1.0, 0.4862], ["N", 0.1667, 0.1667, 0.4862], ["N", 0.3333, 0.5, 0.4862], ["N", 0.5, 0.8333, 0.4862], ["N", 0.5, 0.3333, 0.4862], ["N", 0.6667, 0.6667, 0.4862], ["N", 0.8333, 1.0, 0.4862], ["N", 0.6667, 0.1667, 0.4862], ["N", 0.8333, 0.5, 0.4862], ["N", 0.0, 0.8333, 0.4862], ["N", 1.0, 0.3333, 0.4862], ["Ga", 0.1667, 0.6667, 0.4434], ["Ga", 0.3333, 1.0, 0.4434], ["Ga", 0.1667, 0.1667, 0.4434], ["Ga", 0.3333, 0.5, 0.4434], ["Ga", 0.5, 0.8333, 0.4434], ["Ga", 0.5, 0.3333, 0.4434], ["Ga", 0.6667, 0.6667, 0.4434], ["Ga", 0.8333, 1.0, 0.4434], ["Ga", 0.6667, 0.1667, 0.4434], ["Ga", 0.8333, 0.5, 0.4434], ["Ga", 0.0, 0.8333, 0.4434], ["Ga", 1.0, 0.3333, 0.4434], ["N", 0.0, 0.5, 0.4294], ["N", 0.1667, 0.8333, 0.4294], ["N", 0.0, 0.0, 0.4294], ["N", 0.1667, 0.3333, 0.4294], ["N", 0.3333, 0.6667, 0.4294], ["N", 0.3333, 0.1667, 0.4294], ["N", 0.5, 0.5, 0.4294], ["N", 0.6667, 0.8333, 0.4294], ["N", 0.5, 0.0, 0.4294], ["N", 0.6667, 0.3333, 0.4294], ["N", 0.8333, 0.6667, 0.4294], ["N", 0.8333, 0.1667, 0.4294], ["Ga", 0.0, 0.5, 0.3866], ["Ga", 0.1667, 0.8333, 0.3866], ["Ga", 0.0, 0.0, 0.3866], ["Ga", 0.1667, 0.3333, 0.3866], ["Ga", 0.3333, 0.6667, 0.3866], ["Ga", 0.3333, 0.1667, 0.3866], ["Ga", 0.5, 0.5, 0.3866], ["Ga", 0.6667, 0.8333, 0.3866], ["Ga", 0.5, 0.0, 0.3866], ["Ga", 0.6667, 0.3333, 0.3866], ["Ga", 0.8333, 0.6667, 0.3866], ["Ga", 0.8333, 0.1667, 0.3866], ["N", 0.1667, 0.6667, 0.3726], ["N", 0.3333, 1.0, 0.3726], ["N", 0.1667, 0.1667, 0.3726], ["N", 0.3333, 0.5, 0.3726], ["N", 0.5, 0.8333, 0.3726], ["N", 0.5, 0.3333, 0.3726], ["N", 0.6667, 0.6667, 0.3726], ["N", 0.8333, 1.0, 0.3726], ["N", 0.6667, 0.1667, 0.3726], ["N", 0.8333, 0.5, 0.3726], ["N", 0.0, 0.8333, 0.3726], ["N", 1.0, 0.3333, 0.3726], ["H", 0.3333, 1.0, 0.3502], ["H", 0.1667, 0.1667, 0.3502], ["H", 0.3333, 0.5, 0.3502], ["H", 0.5, 0.8333, 0.3502], ["H", 0.6667, 0.6667, 0.3502], ["H", 0.6667, 0.1667, 0.3502], ["H", 0.8333, 0.5, 0.3502], ["H", 0.0, 0.8333, 0.3502], ["H", 1.0, 0.3333, 0.3502], ["Ga", 0.997, 0.4966, 0.9996], ["Ga", 0.1658, 0.8312, 0.0092], ["Ga", 0.0092, 0.003, 0.9979], ["Ga", 0.1659, 0.3346, 0.0015], ["Ga", 0.3334, 0.6848, 0.0007], ["Ga", 0.3339, 0.1669, 0.9976], ["Ga", 0.4954, 0.5134, 0.9982], ["Ga", 0.6722, 0.8395, 0.9982], ["Ga", 0.4796, 0.9759, 0.9981], ["Ga", 0.6613, 0.3306, 0.9991], ["Ga", 0.8394, 0.6663, 0.0035], ["Ga", 0.8309, 0.1645, 0.9974], ["N", 0.1595, 0.661, 0.0158], ["N", 0.3326, 0.0016, 0.0155], ["N", 0.1697, 0.1688, 0.014], ["N", 0.3288, 0.5095, 0.0139], ["N", 0.5093, 0.8332, 0.0159], ["N", 0.4983, 0.3418, 0.0122], ["N", 0.6699, 0.6707, 0.0125], ["N", 0.8398, 0.0028, 0.0122], ["N", 0.656, 0.1561, 0.0108], ["N", 0.8305, 0.4933, 0.0147], ["N", 0.0017, 0.8373, 0.0167], ["N", 0.995, 0.3301, 0.0137], ["Ga", 0.1657, 0.6636, 0.0584], ["Ga", 0.3359, 0.0031, 0.0579], ["Ga", 0.1671, 0.1662, 0.0563], ["Ga", 0.3329, 0.5012, 0.0565], ["Ga", 0.5021, 0.8339, 0.0575], ["Ga", 0.4996, 0.335, 0.0555], ["Ga", 0.6658, 0.6673, 0.0562], ["Ga", 0.8344, 0.0006, 0.0556], ["Ga", 0.6652, 0.1645, 0.0551], ["Ga", 0.8329, 0.4981, 0.057], ["Ga", 0.999, 0.8349, 0.0586], ["Ga", 0.9988, 0.3323, 0.0564], ["N", 0.0, 0.5, 0.0708], ["N", 0.1667, 0.8333, 0.0708], ["N", 0.0, 0.0, 0.0708], ["N", 0.1667, 0.3333, 0.0708], ["N", 0.3333, 0.6667, 0.0708], ["N", 0.3333, 0.1667, 0.0708], ["N", 0.5, 0.5, 0.0708], ["N", 0.6667, 0.8333, 0.0708], ["N", 0.5, 0.0, 0.0708], ["N", 0.6667, 0.3333, 0.0708], ["N", 0.8333, 0.6667, 0.0708], ["N", 0.8333, 0.1667, 0.0708], ["Ga", 0.0, 0.5, 0.1136], ["Ga", 0.1667, 0.8333, 0.1136], ["Ga", 0.0, 0.0, 0.1136], ["Ga", 0.1667, 0.3333, 0.1136], ["Ga", 0.3333, 0.6667, 0.1136], ["Ga", 0.3333, 0.1667, 0.1136], ["Ga", 0.5, 0.5, 0.1136], ["Ga", 0.6667, 0.8333, 0.1136], ["Ga", 0.5, 0.0, 0.1136], ["Ga", 0.6667, 0.3333, 0.1136], ["Ga", 0.8333, 0.6667, 0.1136], ["Ga", 0.8333, 0.1667, 0.1136], ["N", 0.1667, 0.6667, 0.1277], ["N", 0.3333, 1.0, 0.1277], ["N", 0.1667, 0.1667, 0.1277], ["N", 0.3333, 0.5, 0.1277], ["N", 0.5, 0.8333, 0.1277], ["N", 0.5, 0.3333, 0.1277], ["N", 0.6667, 0.6667, 0.1277], ["N", 0.8333, 1.0, 0.1277], ["N", 0.6667, 0.1667, 0.1277], ["N", 0.8333, 0.5, 0.1277], ["N", 0.0, 0.8333, 0.1277], ["N", 1.0, 0.3333, 0.1277], ["Ga", 0.1667, 0.6667, 0.1705], ["Ga", 0.3333, 1.0, 0.1705], ["Ga", 0.1667, 0.1667, 0.1705], ["Ga", 0.3333, 0.5, 0.1705], ["Ga", 0.5, 0.8333, 0.1705], ["Ga", 0.5, 0.3333, 0.1705], ["Ga", 0.6667, 0.6667, 0.1705], ["Ga", 0.8333, 1.0, 0.1705], ["Ga", 0.6667, 0.1667, 0.1705], ["Ga", 0.8333, 0.5, 0.1705], ["Ga", 0.0, 0.8333, 0.1705], ["Ga", 1.0, 0.3333, 0.1705], ["N", 0.0, 0.5, 0.1845], ["N", 0.1667, 0.8333, 0.1845], ["N", 0.0, 0.0, 0.1845], ["N", 0.1667, 0.3333, 0.1845], ["N", 0.3333, 0.6667, 0.1845], ["N", 0.3333, 0.1667, 0.1845], ["N", 0.5, 0.5, 0.1845], ["N", 0.6667, 0.8333, 0.1845], ["N", 0.5, 0.0, 0.1845], ["N", 0.6667, 0.3333, 0.1845], ["N", 0.8333, 0.6667, 0.1845], ["N", 0.8333, 0.1667, 0.1845], ["Ga", 0.0, 0.5, 0.2273], ["Ga", 0.1667, 0.8333, 0.2273], ["Ga", 0.0, 0.0, 0.2273], ["Ga", 0.1667, 0.3333, 0.2273], ["Ga", 0.3333, 0.6667, 0.2273], ["Ga", 0.3333, 0.1667, 0.2273], ["Ga", 0.5, 0.5, 0.2273], ["Ga", 0.6667, 0.8333, 0.2273], ["Ga", 0.5, 0.0, 0.2273], ["Ga", 0.6667, 0.3333, 0.2273], ["Ga", 0.8333, 0.6667, 0.2273], ["Ga", 0.8333, 0.1667, 0.2273], ["N", 0.1667, 0.6667, 0.2413], ["N", 0.3333, 1.0, 0.2413], ["N", 0.1667, 0.1667, 0.2413], ["N", 0.3333, 0.5, 0.2413], ["N", 0.5, 0.8333, 0.2413], ["N", 0.5, 0.3333, 0.2413], ["N", 0.6667, 0.6667, 0.2413], ["N", 0.8333, 1.0, 0.2413], ["N", 0.6667, 0.1667, 0.2413], ["N", 0.8333, 0.5, 0.2413], ["N", 0.0, 0.8333, 0.2413], ["N", 1.0, 0.3333, 0.2413], ["H", 0.3333, 1.0, 0.2636], ["H", 0.1667, 0.1667, 0.2636], ["H", 0.3333, 0.5, 0.2636], ["H", 0.5, 0.8333, 0.2636], ["H", 0.6667, 0.6667, 0.2636], ["H", 0.6667, 0.1667, 0.2636], ["H", 0.8333, 0.5, 0.2636], ["H", 0.0, 0.8333, 0.2636], ["H", 1.0, 0.3333, 0.2636], ["O", 0.7826, 0.3944, 0.8019], ["O", 0.0424, 0.0561, 0.8447], ["Lu", 0.317, 0.3556, 0.7959], ["Lu", 0.1575, 0.9751, 0.6779], ["O", 0.1467, 0.171, 0.7837], ["Lu", 0.3993, 0.328, 0.8645], ["Y", 0.5206, 0.1821, 0.9286], ["O", 0.6681, 0.8397, 0.6538], ["O", 0.2062, 0.4696, 0.7798], ["O", 0.1299, 0.5691, 0.8418], ["N", 0.0359, 0.6242, 0.7847], ["Lu", 0.0267, 0.1975, 0.6747], ["O", 0.0059, 0.4944, 0.9588], ["O", 0.8547, 0.1921, 0.655], ["O", 0.392, 0.8071, 0.7804], ["O", 0.6775, 0.3411, 0.9588], ["O", 0.5457, 0.6466, 0.7677], ["O", 0.6546, 0.6514, 0.707], ["O", 0.4603, 0.5488, 0.9592], ["Lu", 0.2189, 0.7524, 0.8096], ["O", 0.9225, 0.2602, 0.8378], ["O", 0.2448, 0.6331, 0.9021], ["O", 0.5584, 0.8408, 0.8985], ["O", 0.3457, 0.9862, 0.906], ["O", 0.7479, 0.9326, 0.7156], ["Lu", 0.9989, 0.4184, 0.8041], ["O", 0.3516, 0.2016, 0.8261], ["Lu", 0.0805, 0.6498, 0.88], ["Lu", 0.7048, 0.5281, 0.877], ["Lu", 0.5736, 0.9399, 0.8072], ["O", 0.8733, 0.4711, 0.8908], ["O", 0.4927, 0.3302, 0.9055], ["O", 0.5179, 0.5594, 0.8655], ["Lu", 0.3633, 0.6368, 0.7537], ["Y", 0.1273, 0.0344, 0.7463], ["O", 0.6261, 0.3659, 0.7136], ["O", 0.2529, 0.3798, 0.839], ["Y", 0.3333, 0.4836, 0.6794], ["Lu", 0.7627, 0.2604, 0.8642], ["Lu", 0.5495, 0.4843, 0.7411], ["O", 0.7359, 0.9467, 0.8348], ["O", 0.7265, 0.6081, 0.9191], ["Y", 0.3227, 0.5791, 0.8618], ["Lu", 0.9932, 0.7071, 0.7437], ["O", 0.6733, 0.3369, 0.6551], ["Lu", 0.8382, 0.8048, 0.9385], ["Lu", 0.3956, 0.9552, 0.7464], ["O", 0.1101, 0.4199, 0.6951], ["N", 0.9533, 0.8831, 0.7827], ["Lu", 0.862, 0.6501, 0.8032], ["Y", 0.2013, 0.9183, 0.9419], ["Lu", 0.9931, 0.8772, 0.8715], ["Y", 0.494, 0.1597, 0.6838], ["Y", 0.3452, 0.342, 0.937], ["Y", 0.769, 0.392, 0.7517], ["Lu", 0.816, 0.8377, 0.6822], ["Lu", 0.7547, 0.7948, 0.7518], ["Lu", 0.4639, 0.948, 0.8748], ["O", 0.7228, 0.9437, 0.7765], ["Lu", 0.0248, 0.3406, 0.9353], ["N", 0.3425, 0.1473, 0.9572], ["Lu", 0.5589, 0.2412, 0.8088], ["O", 0.1596, 0.8176, 0.655], ["O", 0.9174, 0.2193, 0.8976], ["O", 0.0349, 0.7835, 0.9092], ["Y", 0.86, 0.3635, 0.6811], ["O", 0.0041, 0.512, 0.6512], ["O", 0.6758, 0.852, 0.9561], ["O", 0.5742, 0.0881, 0.8392], ["O", 0.9911, 0.8648, 0.7143], ["O", 0.1493, 0.8446, 0.8452], ["O", 0.3213, 0.1485, 0.6562], ["Lu", 0.737, 0.0848, 0.743], ["O", 0.6395, 0.118, 0.899], ["O", 0.5638, 0.0471, 0.7156], ["O", 0.8627, 0.2854, 0.725], ["O", 0.4995, 0.4876, 0.6533], ["O", 0.8983, 0.6847, 0.9658], ["O", 0.8315, 0.6833, 0.6545], ["O", 0.0784, 0.1591, 0.7173], ["O", 0.4923, 0.3436, 0.777], ["O", 0.8476, 0.1712, 0.9567], ["O", 0.1671, 0.3267, 0.9614], ["O", 0.4201, 0.786, 0.8413], ["Y", 0.4378, 0.7202, 0.9363], ["O", 0.1955, 0.3249, 0.6499], ["Lu", 0.0619, 0.2347, 0.8645], ["Lu", 0.6716, 0.5145, 0.676], ["N", 0.4971, 0.0055, 0.6562], ["O", 0.8452, 0.9151, 0.8978], ["O", 0.0269, 0.9691, 0.9591], ["O", 0.2931, 0.0336, 0.7163], ["N", 0.8239, 0.7089, 0.8505], ["Lu", 0.8389, 0.5161, 0.9379], ["Lu", 0.6778, 0.7903, 0.8642], ["Lu", 0.1669, 0.0126, 0.8133], ["O", 0.3408, 0.664, 0.6573], ["O", 0.3425, 0.453, 0.7282], ["O", 0.3354, 0.7554, 0.7184], ["O", 0.582, 0.1044, 0.775], ["N", 0.7797, 0.5985, 0.7579], ["N", 0.3584, 0.8288, 0.9675], ["Lu", 0.908, 0.0518, 0.8027], ["O", 0.9232, 0.2284, 0.776], ["Y", 0.1535, 0.6505, 0.6823], ["O", 0.9577, 0.5609, 0.7117], ["Lu", 0.7561, 0.0323, 0.9192], ["Y", 0.5307, 0.873, 0.6833], ["Y", 0.0851, 0.3326, 0.7399], ["O", 0.2336, 0.3336, 0.8967], ["O", 0.9979, 0.0032, 0.6556], ["O", 0.2484, 0.9493, 0.779], ["O", 0.6136, 0.3427, 0.8525]]}, "definitions": "The barrier for holes is the channel's valence edge less the insulator's, and that for electrons is the insulator's conduction edge less the channel's. By our own rule, the glass's valence edge passes over one filled level for every 20 anions, which in oxides usually puts it 0.2 to 0.7 eV under the highest, and with nitrogen can put it further. Its conduction edge passes over up to as many empty levels that are spread over fewer than ten atoms.", "run_times": ["r²SCAN and HSE06 on the channel's crystal (4 atoms): 11 s on 16 vCPUs (Intel Xeon).", "melt, quench and vibrations of the glass with PET-MAD, 6 runs (97 atoms): 1,347 to 1,767 s each on 4 vCPUs (AMD EPYC).", "r²SCAN relaxation of the glass in the DFT code, 6 runs (97 atoms): 278 to 1,347 s each on 16 vCPUs (Intel Xeon).", "levels of the glass in the DFT code, once with HSE06 and twice with dielectric-dependent PBE0, 6 runs (97 atoms): 680 to 1,071 s each on 16 vCPUs (Intel Xeon).", "melt and quench of the insulator on the channel with PET-MAD, 10 runs (281 atoms): 1,220 to 1,820 s each on 16 vCPUs (AMD EPYC).", "r²SCAN relaxation of the stack in the DFT code, 10 runs (371 atoms): 528 to 1,780 s each on 16 vCPUs (Intel Xeon)."]}